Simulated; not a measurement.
{"formula": "La2NiO4", "space_group": "Cmce", "property": "electronic permittivity and Born charges", "method": {"name": "HSE06 perturbation theory, with the ions held, on the structure from r²SCAN+U (U = 2.4 eV on Ni), in its magnetic order and averaged over that order's domains", "program": "dft", "known_error": "In our tests of HSE06 on 15 magnetic insulators, beside four in which it gave no value or didn't finish, the electronic permittivity was typically 6% from the measured one, and no crystal's mean error was much over 10%, except in two compounds of Eu, whose values were 20 and 51% too high."}, "notes": ["The indices and the reflectance, at normal incidence, hold well below the gap and above the vibrations, and the polarisability is by Clausius and Mossotti's relation. A single permittivity is a mean over directions, and the single index and the reflectance follow from the mean electronic permittivity. The principal indices are listed lowest first, and the birefringence is their spread.", "Tensors have x along a and y in the plane of a and b, and a Born tensor is that of the atom at its site's listed position, with a row for each direction of the field. An element's sites are numbered in the structure's order.", "The structure's stability wasn't tested in HSE06.", "The remaining notes are on the crystal's structure and ground state.", "In our tests on oxides of divalent Mn or Ni, the gap in r²SCAN with a U was mostly too narrow, by up to 1.8 eV.", "r²SCAN+U can choose the wrong magnetic order, or give one to a crystal that really has none."], "structure": {"cell": {"a": 5.475, "b": 12.445, "c": 5.609}, "sites": [["La", "8f", 0, 0.1366, 0.4873], ["Ni", "4a", 0, 0, 0], ["O", "8e", 0.25, 0.4866, 0.25], ["O", "8f", 0, 0.1778, 0.0526]], "relaxed_in": "r²SCAN+U (U = 2.4 eV on Ni)", "starting_structure": "a measured one from the Crystallography Open Database"}, "values": {"electronic_permittivity": 4.6, "refractive_index": 2.15, "principal_refractive_indices": [2.104, 2.135, 2.196], "birefringence": 0.092, "reflectance_below_the_gap": 0.133, "electronic_polarisability_Å3_per_formula_unit": 12.4, "electronic_permittivity_tensor": [[4.43, 0, 0], [0, 4.82, 0], [0, 0, 4.56]], "born_charges_e": [{"site": "La", "mean": 4.16, "tensor": [[3.81, 0, 0], [0, 4.64, -0.17], [0, -0.04, 4.04]]}, {"site": "Ni", "mean": 1.81, "tensor": [[1.74, 0, 0], [0, 1.83, 0.1], [0, 0.01, 1.87]]}, {"site": "O1", "mean": -2.45, "tensor": [[-2.47, 0, -0.1], [0, -2.27, 0], [-0.12, 0, -2.6]]}, {"site": "O2", "mean": -2.62, "tensor": [[-2.21, 0, 0], [0, -3.28, 0.35], [0, 0.3, -2.38]]}]}, "ground_state": {"method": "r²SCAN+U", "program": "dft", "energy_above_hull_meV_per_atom": 10, "magnetic_order": "antiferromagnetic"}, "run_times": {"this_property": ["HSE06 single point (14 atoms, 18 k-points, spin-polarised): 84 s on 16 vCPUs (Intel Xeon).", "HSE06 DFPT permittivity and Born charges with their ground state, 2 runs (14 atoms, spin-polarised): 16 min (18 k-points) and 46 min (50 k-points) on 16 vCPUs (Intel Xeon).", "Together these used 17 vCPU-hours."]}}